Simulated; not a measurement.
{"formula": "Cs2HgSe2", "space_group": "Pbam", "property": "an insulator's quasiparticle gap, as photoemission measures it", "method": {"name": "G₀W₀, starting from the crystal as relaxed in r²SCAN+rVV10", "program": "dft", "settings": {"start": "r²SCAN"}, "as_run": ["G₀W₀ from r²SCAN, by the DFT code, on the structure that r²SCAN+rVV10 relaxed in the DFT code, with the screening's full dependence on frequency and without spin–orbit coupling or phonons."], "by_quantity": ["band gap, least direct gap: G₀W₀ from r²SCAN"], "in_general": "One step of many-body perturbation theory corrects a starting functional's band edges for screened exchange and correlation. Excitons, phonons and spin–orbit coupling, which usually lower absorption edges, are left out. Started from r²SCAN it averaged 0.1 eV above 24 simple solids' measured gaps, and started from HSE06 0.3, scattering by 0.2. From r²SCAN, shallow filled d levels left gaps too narrow, by 1.4 eV in CuCl and 0.5 in ZnO, probably partly because our basis is incomplete. The DFT code calculates the quasiparticle levels. Our own scripts extrapolate them in plane waves and k-points, interpolate the corrections onto the crystal's denser bands, and for heavy atoms may estimate spin–orbit coupling from its effect in r²SCAN."}, "notes": ["G₀W₀ from r²SCAN, by the DFT code, on the structure that r²SCAN+rVV10 relaxed in the DFT code, with the screening's full dependence on frequency and without spin–orbit coupling or phonons."], "structure": {"cell": {"a": 8.221, "b": 10.265, "c": 4.734}, "sites": [["Cs", "4g", 0.1057, 0.3314, 0], ["Hg", "2b", 0, 0, 0.5], ["Se", "4h", 0.2282, 0.5933, 0.5]], "relaxed_in": "r²SCAN+rVV10", "starting_structure": "a measured one from the Crystallography Open Database"}, "values": {"band_gap_by_G₀W₀_from_r²SCAN_in_eV": 3.74, "least_direct_gap_by_G₀W₀_from_r²SCAN_in_eV": 3.77, "excess_of_the_least_direct_gap_over_the_band_gap_by_G₀W₀_from_r²SCAN_in_eV": 0.03}, "notes_on_the_results": {"notes": ["Band gap by G₀W₀: 3.74 eV, indirect, from the zone-boundary point k = (0.5, 0, 0) to Γ. The least direct gap is 3.77 eV, at Γ. Other k-points, in another valley or along a flat band, lie so near an edge in energy that whether the gap is direct is too close to tell. Taken at face value, the valence band is 0.02 eV lower at the zone-boundary point k = (0.5, 0.5, 0) than at the zone-boundary point k = (0.5, 0, 0). Here k is in the reciprocal axes of the conventional cell.", "In r²SCAN without rVV10, G₀W₀'s two edge states lie 2.32 eV apart. With bare exact exchange in place of r²SCAN's exchange and correlation they would lie 8.5 eV apart, so screening takes back 4.7 eV. The quasiparticles' weights Z are 0.77 at the top and 0.81 at the bottom.", "Convergence: 16 k-points, with the screening and the empty bands cut off at 100 eV, give an unconverged 3.67 eV. Extrapolating the mesh, from 8 and 16 points, changes that by +0.01 eV. Extrapolating the basis, by runs with harder PAW files and cutoffs of up to 260 eV on a coarser mesh, and by a remainder that is fitted to higher cutoffs in small cells, changes it by +0.06 eV. The numerical error is about ±0.06 eV, mostly from the basis.", "Spin–orbit coupling narrows r²SCAN's gap by 0.09 eV, and with its effect on each edge G₀W₀ would give about 3.65 eV."], "on_the_method": {"caveats": ["The numerical error is about ±0.06 eV, mostly from the basis."], "uncertainty_of_the_calculation": {"band gap": "0.06 eV"}}}, "run_times": {"this_calculation": ["G₀W₀@r²SCAN quasiparticle energies with their ground state, 4 runs (10 atoms): from 15 s (2 k-points, 977 bands, 100 eV screening cutoff) to 92 s (2 k-points, 1,993 bands, 165 eV screening cutoff) on 4 vCPUs (AMD EPYC), summing to 3.1 min.", "G₀W₀@r²SCAN quasiparticle energies with their ground state (10 atoms, 16 k-points, 977 bands, 100 eV screening cutoff): 1.9 min on 16 vCPUs (Intel Xeon).", "G₀W₀@r²SCAN quasiparticle energies with their ground state (10 atoms, 2 k-points, 3,873 bands, 260 eV screening cutoff): 74 s on 60 vCPUs (AMD EPYC).", "r²SCAN+rVV10 single point with band energies, 2 runs (10 atoms, 45 k-points): 7 s (bands at 2 k-points) and 7 s (bands at 1 k-point) on 4 vCPUs (AMD EPYC).", "r²SCAN single point, 2 runs (10 atoms): 19 s (45 k-points) and 20 s (96 k-points) on 4 vCPUs (AMD EPYC).", "r²SCAN single point with band energies (10 atoms, 45 k-points, bands at 54 k-points): 10 s on 16 vCPUs (AMD EPYC).", "r²SCAN single point with band energies, 3 runs (10 atoms, 45 k-points): from 7 s (bands at 1 k-point) to 19 s (bands at 7 k-points) on 4 vCPUs (AMD EPYC), summing to 42 s.", "r²SCAN+SOC single point with band energies (10 atoms, 45 k-points, with a search for the band edges over many further k-points): 13 s on 16 vCPUs (AMD EPYC).", "Together these used 2.1 vCPU-hours."]}}